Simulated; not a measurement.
{"formula": "Ti4ZnAlN2", "space_group": "P-6m2", "property": "electric field gradients and quadrupole couplings", "method": {"name": "r²SCAN", "program": "dft", "known_error": "In our tests on 74 crystals, 83 quadrupole couplings of various elements lay typically 10% from the measured ones, and within 25% four times in five, though small ones can be far off."}, "notes": ["The gradients are for atoms at rest. Vzz is the tensor's principal value of largest size. A coupling is the size of eQVzz/h, for the isotope's tabulated quadrupole moment Q (Stone, IAEA, INDC(NDS)-0833, 2021). A site's number counts its element's sites in the structure's order."], "caution": "Some of these results are doubtful; see the notes after them.", "structure": {"cell": {"a": 2.987, "c": 13.471}, "sites": [["Ti", "2g", 0, 0, 0.3343], ["Ti", "2h", "1/3", "2/3", 0.1636], ["Zn", "1a", 0, 0, 0], ["Al", "1d", "1/3", "2/3", 0.5], ["N", "2i", "2/3", "1/3", 0.2472]], "relaxed_in": "r²SCAN", "starting_structure": "a calculated one from the Open Quantum Materials Database"}, "values": {"sites": {"Ti1": {"Vzz_1e21_V_per_m2": 1.27, "asymmetry": 0.0, "isotope": "49Ti", "quadrupole_coupling_size_MHz": 7.56, "highest_NQR_line_MHz": 1.62}, "Ti2": {"Vzz_1e21_V_per_m2": 1.78, "asymmetry": 0.0, "isotope": "49Ti", "quadrupole_coupling_size_MHz": 10.6, "highest_NQR_line_MHz": 2.28}, "Zn": {"Vzz_1e21_V_per_m2": -9.76, "asymmetry": 0.0, "isotope": "67Zn", "quadrupole_coupling_size_MHz": 28.8, "highest_NQR_line_MHz": 8.64}, "Al": {"Vzz_1e21_V_per_m2": -4.15, "asymmetry": 0.0, "Vzz_axis": "along c", "isotope": "27Al", "quadrupole_coupling_size_MHz": 14.7, "highest_NQR_line_MHz": 4.42}, "N": {"Vzz_1e21_V_per_m2": 0.1, "asymmetry": 0.0, "isotope": "14N", "quadrupole_coupling_size_MHz": 0.052, "highest_NQR_line_MHz": 0.039}}}, "ground_state": {"method": "r²SCAN", "program": "dft", "energy_above_hull_meV_per_atom": 15, "magnetic_order": "none"}, "notes_on_the_results": {"notes": ["By Löwdin's projections, Al's p orbital along the axis of Vzz holds 1.06 electrons, and the two across it 0.70 each on average. These counts move charge from anions to cations, so they compare only between sites with like neighbours, and to about 0.03 electron. In our tests such counts followed large changes of a gradient, but not always those of about 10%.", "At Ti1, Ti2, Zn and N, a coarser mesh of k-points may change the gradient by up to a quarter, or by 0.04 × 10²¹ V/m² where it is small."]}, "run_times": {"this_property": ["r²SCAN single point with electric field gradients (8 atoms, 4,374 k-points): 14 s on 16 vCPUs (AMD EPYC).", "r²SCAN single point with electric field gradients (8 atoms, 2,205 k-points): 27 s on 4 vCPUs (AMD EPYC).", "r²SCAN single point (8 atoms, 1,156 k-points): 23 s on 4 vCPUs (AMD EPYC).", "Together these used 7.1 vCPU-minutes."]}}